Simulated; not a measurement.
{"formula": "TlCrGeS3", "space_group": "P2_1/m", "property": "electric field gradients and quadrupole couplings", "method": {"name": "r²SCAN", "program": "dft", "known_error": "In our tests on 74 crystals, none a known magnet or with a U, 83 quadrupole couplings lay typically 10% from the measured ones, but small ones can be far off, and in four salts with nearly degenerate d orbitals Fe's Mössbauer splittings were mostly 1.6 to 3 times too large."}, "notes": ["The gradients are for atoms at rest. Vzz is the tensor's principal value of largest size. A coupling is the size of eQVzz/h, for the isotope's tabulated quadrupole moment Q (Stone, IAEA, INDC(NDS)-0833, 2021). A site's number counts its element's sites in the structure's order.", "Spin–orbit coupling is left out, which can move the gradients at and beside Tl. In our tests it moved some heavy elements' by next to nothing, and Bi's in Bi₂Se₃ by over half.", "We haven't compared a gradient at Tl with measurement, so the known error doesn't cover it.", "The gradients are those of the magnetic state, whose order, uneven filling of the orbitals or slight distortion can give a site a gradient or an asymmetry that the structure's symmetry forbids. Where it makes a site's atoms differ, the largest is given. An NQR line leaves out the hyperfine field of that order, which would split it.", "The remaining notes are on the crystal's structure and ground state.", "With spin–orbit coupling a gap in r²SCAN is usually too narrow, so it needn't be nearer the real one than the gap without.", "r²SCAN can choose the wrong magnetic order, or give one to a crystal that really has none."], "caution": "The crystal's structure or ground state is in some doubt; see the notes after the results.", "structure": {"cell": {"a": 8.031, "b": 3.601, "c": 10.035, "beta": 109.81}, "sites": [["Tl", "2e", 0.2247, 0.25, 0.2531], ["Cr", "2e", 0.627, 0.25, 0.1518], ["Ge", "2e", 0.1444, 0.25, 0.5586], ["S", "2e", 0.1523, 0.25, 0.7918], ["S", "2e", 0.5902, 0.25, 0.9059], ["S", "2e", 0.6436, 0.25, 0.4012]], "relaxed_in": "r²SCAN", "starting_structure": "a calculated one from the Open Quantum Materials Database"}, "values": {"sites": {"Tl": {"Vzz_1e21_V_per_m2": -14.0, "asymmetry": 0.42}, "Cr": {"Vzz_1e21_V_per_m2": 0.93, "asymmetry": 0.38, "isotope": "53Cr", "quadrupole_coupling_size_MHz": 3.39, "highest_NQR_line_MHz": 1.73}, "Ge": {"Vzz_1e21_V_per_m2": -9.8, "asymmetry": 0.09, "isotope": "73Ge", "quadrupole_coupling_size_MHz": 46.5, "highest_NQR_line_MHz": 7.74}, "S1": {"Vzz_1e21_V_per_m2": 7.04, "asymmetry": 0.17, "Vzz_axis": "towards a neighbouring Ge", "isotope": "33S", "quadrupole_coupling_size_MHz": 11.8, "highest_NQR_line_MHz": 5.94}, "S2": {"Vzz_1e21_V_per_m2": -1.56, "asymmetry": 0.17, "Vzz_axis": "at 61° to its shortest bond (to Cr)", "isotope": "33S", "quadrupole_coupling_size_MHz": 2.62, "highest_NQR_line_MHz": 1.31}, "S3": {"Vzz_1e21_V_per_m2": -5.43, "asymmetry": 0.64, "Vzz_axis": "towards a neighbouring Cr", "isotope": "33S", "quadrupole_coupling_size_MHz": 9.11, "highest_NQR_line_MHz": 4.86}}}, "ground_state": {"method": "r²SCAN", "program": "dft", "energy_above_hull_meV_per_atom": 29, "magnetic_order": "ferromagnetic"}, "notes_on_the_results": {"notes": ["By Löwdin's projections, S1's p orbital along the axis of Vzz holds 1.39 electrons, and the two across it 1.62 each on average; S2's p orbital along the axis of Vzz holds 1.60 electrons, and the two across it 1.55 each on average; S3's p orbital along the axis of Vzz holds 1.65 electrons, and the two across it 1.45 each on average. These counts move charge from anions to cations, so they compare only between sites with like neighbours, and to about 0.03 electron. In our tests such counts followed large changes of a gradient, but not always those of about 10%.", "The remaining notes are on the crystal's structure and ground state.", "Without a U, the gap in r²SCAN of a compound with moments on an open d shell can be several times too narrow."]}, "run_times": {"this_property": ["r²SCAN single point with electric field gradients (12 atoms, 144 k-points, spin-polarised): 39 s on 16 vCPUs (Intel Xeon).", "r²SCAN single point (12 atoms, 144 k-points, spin-polarised): 37 s on 16 vCPUs (Intel Xeon).", "Together these used 20 vCPU-minutes."]}}